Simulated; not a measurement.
{"formula": "GdYV2O8", "space_group": "I-4m2", "property": "Bader charges", "method": {"name": "r²SCAN, with Bader's analysis of the density", "program": "our DFT code", "known_error": "In our tests on over 100 crystals, our DFT code's and VASP's mean charges of an element differed by 0.01 e in the median, and by about 0.3 e at most, in perchlorates, where our DFT code's match a calculation with all the electrons."}, "notes": ["A Bader charge is not an oxidation state: in a salt it's usually smaller, and in an alloy it also counts how the atoms share the space.", "Our own script averages the atoms' charges, and gives any maximum of the density on a bond between two like atoms of a non-metal or metalloid to those atoms.", "The remaining notes are on the crystal's structure and ground state.", "In a wide-gap oxide of Ti, V, Nb, Ta, Mo or W, the gap in r²SCAN is typically 0 to 15% below the measured edge of absorption, by our tests.", "r²SCAN can choose the wrong magnetic order, or give one to a crystal that really has none."], "caution": "The crystal's structure or ground state is in some doubt; see the notes after the results.", "structure": {"cell": {"a": 7.173, "c": 6.311}, "sites": [["Gd", "2a", 0, 0, 0], ["Y", "2c", 0, 0.5, 0.25], ["V", "2b", 0, 0, 0.5], ["V", "2d", 0, 0.5, 0.75], ["O", "8i", 0.1843, 0, 0.6713], ["O", "8i", 0.318, 0, 0.0759]], "relaxed_in": "r²SCAN", "starting_structure": "a calculated one from the Materials Project"}, "values": {"mean_charges_e": {"Gd": 2.25, "Y": 2.32, "V": 2.27, "O": -1.14}, "mean_basin_volumes_Å3": {"Gd": 13.8, "Y": 12.1, "V": 7.4, "O": 15.2}}, "ground_state": {"method": "r²SCAN", "program": "our DFT code", "energy_above_hull_meV_per_atom": 1, "magnetic_order": "ferromagnetic", "kind_of_order_is_decided_in_this_method": false}, "repeats": [{"of": "Bader's analysis", "report": ["The program critic2 divided VASP's r²SCAN density of our DFT code's structure among the atoms by Bader's method.", "Bader charges, in e, as each element's mean: Gd +2.25, Y +2.31, V +2.23 and O −1.13."]}], "notes_on_the_results": {"notes": ["The remaining notes are on the crystal's structure and ground state.", "The magnetic order is undecided, since the lowest states are too close to rank with confidence."]}, "run_times": {"this_property": ["Our DFT code, r²SCAN single point with Bader charges (12 atoms, 256 k-points, spin-polarised): 57 s on 4 vCPUs (AMD EPYC)."]}}